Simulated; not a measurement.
{"formula": "FeRuIr4", "space_group": "Pmmm", "property": "band gap", "method": {"name": "HSE06, without phonons or spin–orbit coupling", "program": "dft", "known_error": "In our tests HSE06 closed several narrow gaps, of up to 0.3 eV, and an optical one of 0.75 eV. A zero can also be false where the real crystal has a lower symmetry."}, "notes": ["The remaining notes are on the crystal's structure and ground state.", "r²SCAN puts the magnetic metals Cr, Fe and Co too low in energy beside many of their compounds, so one that has been made can seem unstable, most of all where that element is among its competing phases.", "r²SCAN can give a metal moments that are too large, or that the real one lacks, and can choose the wrong order."], "structure": {"cell": {"a": 2.699, "b": 3.796, "c": 8.07}, "sites": [["Fe", "1a", 0, 0, 0], ["Ru", "1h", 0.5, 0.5, 0.5], ["Ir", "2q", 0, 0, 0.3328], ["Ir", "2t", 0.5, 0.5, 0.1633]], "relaxed_in": "r²SCAN", "starting_structure": "a calculated one from the Alexandria database"}, "values": {"band_gap_eV": 0.0}, "ground_state": {"method": "r²SCAN", "program": "dft", "energy_above_hull_meV_per_atom": 58, "band_gap_eV": 0.0, "band_gap_with_spin_orbit_eV": 0.0, "magnetic_order": "ferromagnetic"}, "notes_on_the_results": {"notes": ["Neither spin has a gap at the Fermi level in HSE06."]}, "run_times": {"this_property": ["HSE06 single point with band energies (6 atoms, 216 k-points, bands at 12 k-points, spin-polarised): 28 s on 16 vCPUs (AMD EPYC).", "HSE06 single point (6 atoms, 216 k-points, spin-polarised): 32 s on 16 vCPUs (AMD EPYC).", "Together these used 16 vCPU-minutes."]}}